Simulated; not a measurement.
{"what": "The passage of one Co atom through graphene with a single C vacancy, at 4% biaxial tension.", "series": ["Metals through graphene with a single C vacancy, at 4% biaxial tension (the metal changes)", "Co through graphene with a single C vacancy, under biaxial tension (the strain changes)"], "method": "Plane-wave PAW DFT in our DFT code, with a smooth cutoff about 510 eV, Gaussian smearing of 0.05 eV, a dipole correction and a search for lower electronic states at each minimum and top. Structures, and every value that names no other method, are from r²SCAN+rVV10 on a shifted 2×2 k-mesh, at its own lattice constant. The values of HSE06+rVV10, rev-vdW-DF2, RPBE are single points at those structures, and not their own minima or saddles. HSE06's rVV10 has our DFT code's own fitted damping. RPBE has no dispersion. Each value under energies includes the change that r²SCAN+rVV10 gave on a shifted 4×4 k-mesh. The periodic cell is neutral, with one guest, and the sheet free-standing, with no substrate, metal film or field. Energies are static, with no zero-point or thermal terms, and with collinear spin and no spin–orbit coupling.", "search": "The learned potential PET-MAD-S 1.6 proposed the structures: it dropped the atom on up to ten spots of each face (or of one, where they're alike) and put it at 16 random places in the sheet, all within 2.3 Å of the defect's middle, and relaxed 1 way through, of which 1 had its minima relaxed in DFT. The minima and tops given here were then relaxed in r²SCAN+rVV10, with every atom free and the cell fixed, the tops by a climbing elastic band. The atom was also dropped into the widest channel in r²SCAN+rVV10 itself. The path is the lowest over all those hops, which may be joined through copies by symmetry. Hops that looked far lower than the highest weren't climbed. No path was tried on which the atom stays behind in place of one of the sheet's, so a lower route may exist.", "lab_check": "The barriers are unchecked, as we found no measured one for a metal's passage through a known opening. Against related measurements, mostly on supported sheets or bulk crystals, r²SCAN+rVV10 missed two of our marks. Taking a top under the free atom's energy plus 0.3 eV as passable, it gave 4 of 5 reported outcomes (3 of them inferred with DFT's help), but not the only one that was blocked, Au at bilayer silica. For K on graphene it gave a binding 46% (0.46 eV) stronger, and a height just over 7% lower, than those on graphite, against marks of 25% and 7%. It met our marks on 6 bond lengths in graphene's holes (1.2% off on average; 4 are EXAFS fits of N-doped carbon powders) and on adatoms' sites and magnetism (5 of 6 right, but not Co's site).", "known_errors": "The search can miss a lower path or minimum. A second one, with other random starts and twice the effort, moved 5 of 58 random cases' barriers by over 0.1 eV: one down by 0.4 eV (53%), and four up by 8 to 14%. Another learned potential led DFT to a barrier over 0.1 eV lower in 2 of 27 (by 4 to 5%), and to such a deeper minimum in 1 of 28 (by 7% of its binding). Cells about twice as large moved 10 barriers by 0.05 eV on average (1.5% of their mean, but 45% of the smallest), and their binding energies by up to 7%, though the cases that depend most on the k-mesh weren't among them. In 4 cases VASP, on the same structures, differed by up to 0.02 eV in the barrier (at most 8%) and up to 0.13 eV in the binding energy (29% of that one).", "definitions": "A minimum counts if the guest has pulled none of the sheet's atoms from its place and lies within 3.1 Å of the defect's axis, or else only where no other was found. A landing is the lowest such one that an atom dropped from that side relaxed into, which can lie within the sheet, or at which the proposed paths stopped at over 0.5 Å from the middle on that side, if the way from there has the same top. A barrier is the path's top over that landing, so it leaves out the energy to get away again afterwards. The binding energy is the free atom's and the empty sheet's, less that of the deepest minimum that counts, which needn't lie on the path. A height is over the sheet's middle plane, as that lies about the atom. The solid metal is hcp Co.", "empty_sheet": {"cell": "C71", "unstrained_lattice_constant_A": 2.455, "faces_are_alike": true, "widest_straight_channel_radius_to_the_nuclei_A": 1.65, "buckling_A": 0.0, "cell_moment_muB": {"r²SCAN+rVV10": 2.0, "HSE06+rVV10": 2.0, "rev-vdW-DF2": 2.0, "RPBE": 2.0}, "work_function_of_the_upper_face_eV": 4.65, "about": "This is the lowest form that was found from starts near the plain cut. One whose atoms have hopped to other sites could be lower.", "largest_move_as_the_opening_relaxed_A": 0.21}, "free_atom_moment_muB": {"r²SCAN+rVV10": 3.0, "HSE06+rVV10": 3.0, "rev-vdW-DF2": 3.0, "RPBE": 3.0}, "outcome": "In r²SCAN+rVV10 the opening holds the atom 6.7 eV more tightly than the perfect sheet does, so getting away costs more than passing.", "energies": {"barrier_from_above_eV": {"r²SCAN+rVV10": 1.56, "HSE06+rVV10": 1.75, "rev-vdW-DF2": 1.4, "RPBE": 1.57}, "binding_energy_eV": {"r²SCAN+rVV10": 7.8, "HSE06+rVV10": 6.88, "rev-vdW-DF2": 8.45, "RPBE": 7.54}, "top_over_the_free_atom_eV": {"r²SCAN+rVV10": -6.24, "HSE06+rVV10": -5.13, "rev-vdW-DF2": -7.05, "RPBE": -5.98}, "deepest_minimum_over_the_solid_metal_eV": {"r²SCAN+rVV10": -2.91}, "top_over_the_solid_metal_eV": {"r²SCAN+rVV10": -1.35}, "deepest_minimum_over_an_adatom_on_the_perfect_sheet_eV": {"r²SCAN+rVV10": -6.65, "HSE06+rVV10": -6.42, "rev-vdW-DF2": -6.91, "RPBE": -6.74}, "top_over_an_adatom_on_the_perfect_sheet_eV": {"r²SCAN+rVV10": -5.08, "HSE06+rVV10": -4.67, "rev-vdW-DF2": -5.51, "RPBE": -5.17}}, "agreement": {"barrier_from_above": "The 4 functionals span 0.35 eV (22% of r²SCAN+rVV10's value), and agree on the sign.", "binding_energy": "The 4 functionals span 1.57 eV (20% of r²SCAN+rVV10's value), and agree on the sign.", "top_over_the_free_atom": "The 4 functionals span 1.92 eV (31% of r²SCAN+rVV10's value), and agree on the sign."}, "rates": {"about": "log₁₀ of the passages a second of an atom at the upper landing, by Arrhenius's law with an assumed, and not calculated, attempt frequency of 10¹³ per second. It leaves out getting away on the far side, and the atom's leaving by easier ways.", "at_100_C": {"r²SCAN+rVV10": -8.1, "HSE06+rVV10": -10.6, "rev-vdW-DF2": -5.9, "RPBE": -8.2, "spread_in_decades": 4.7}, "at_400_C": {"r²SCAN+rVV10": 1.3, "HSE06+rVV10": -0.1, "rev-vdW-DF2": 2.5, "RPBE": 1.2, "spread_in_decades": 2.6}}, "landing_from_above": {"height_A": 0.79, "nearest_neighbours_A": {"C": [1.78, 1.78, 1.78]}, "guest_hirshfeld_moment_muB": 0.36, "guest_bader_charge_e": 0.69, "largest_move_of_a_sheet_atom_A": 0.14, "cell_moment_muB": {"r²SCAN+rVV10": 1.0, "HSE06+rVV10": 1.0, "rev-vdW-DF2": 1.0, "RPBE": 1.0}, "work_function_of_the_upper_face_eV": 4.43}, "top_of_the_path": {"height_A": -0.0, "nearest_neighbours_A": {"C": [1.72, 1.72, 1.72]}, "guest_hirshfeld_moment_muB": 0.0, "guest_bader_charge_e": 0.56, "largest_move_of_a_sheet_atom_A": 0.08, "cell_moment_muB": {"r²SCAN+rVV10": 0.0, "HSE06+rVV10": 1.0, "rev-vdW-DF2": 0.0, "RPBE": 0.0}, "about_the_moments": "On the finer k-mesh r²SCAN+rVV10 gives the cell 0.35 μB, so these moments, and the splitting of any levels, come partly from the coarser one.", "work_function_of_the_upper_face_eV": 4.89, "energy_of_bending_the_sheet_alone_eV": 0.21}, "path": {"about": "From above to below, in r²SCAN+rVV10, without the finer mesh. Energies count from the landing from above, and the images' include the smearing's entropy.", "steps": [{"minimum_eV": 0.0, "height_A": 0.79, "nearest_neighbours_A": {"C": [1.78, 1.78, 1.78]}}, {"hop": "climbed", "top_eV": 1.57, "images_height_A": [0.79, 0.58, -0.0, -0.57, -0.79], "images_eV": [0.0, 0.18, 1.57, 0.2, 0.0], "images_cell_moment_muB": [1.0, 1.0, 0.0, 1.0, 1.0]}, {"minimum_eV": 0.0, "height_A": -0.79, "nearest_neighbours_A": {"C": [1.78, 1.78, 1.78]}}], "crosses_this_far_from_the_axis_A": 0.0}, "structures": {"about": "Cartesian positions in Å, from r²SCAN+rVV10, of the guest and of 24 of the sheet's atoms about its way.", "cell": [[15.318, 0.0, 0.0], [-7.659, 13.265, 0.0], [0.0, 0.0, 14.0]], "empty": ["C 1.42 -0.82 0.00", "C -1.27 2.25 0.00", "C 0.03 1.68 0.00", "C -1.28 3.72 0.00", "C 1.29 -2.23 0.00", "C 2.57 -2.97 0.00", "C 2.57 0.00 0.00", "C 3.85 -0.74 0.00", "C 1.30 2.27 0.00", "C 2.57 1.50 0.00", "C 0.00 4.45 0.00", "C 1.30 3.74 0.00", "C 3.84 -2.22 0.00", "C 3.83 2.22 0.00", "C -3.86 -0.76 0.00", "C -3.85 -2.23 0.00", "C -2.59 -2.99 0.00", "C -2.58 -0.03 0.00", "C -1.44 -0.87 0.00", "C -3.82 2.20 0.00", "C -2.55 1.47 0.00", "C 0.00 -4.43 0.00", "C -1.32 -2.26 0.00", "C -0.01 -2.98 0.00"], "landing_from_above": ["Co 0.00 0.00 0.85", "C 1.41 -0.81 0.13", "C -1.29 2.26 0.05", "C 0.00 1.63 0.13", "C -1.29 3.73 0.00", "C 1.31 -2.25 0.04", "C 2.58 -2.98 0.00", "C 2.61 -0.01 0.04", "C 3.87 -0.75 0.00", "C 1.29 2.26 0.04", "C 2.57 1.49 0.03", "C 0.00 4.45 0.00", "C 1.29 3.73 0.00", "C 3.85 -2.22 -0.01", "C 3.83 2.21 0.00", "C -3.87 -0.75 0.00", "C -3.85 -2.22 0.00", "C -2.58 -2.98 0.00", "C -2.61 -0.01 0.05", "C -1.41 -0.81 0.13", "C -3.83 2.21 0.00", "C -2.57 1.49 0.03", "C 0.00 -4.43 0.00", "C -1.31 -2.25 0.05", "C 0.00 -2.97 0.03"], "top_of_the_path": ["Co 0.00 0.00 0.00", "C 1.49 -0.86 0.00", "C -1.31 2.29 0.00", "C 0.00 1.72 0.00", "C -1.30 3.75 0.00", "C 1.33 -2.28 0.00", "C 2.59 -3.00 0.00", "C 2.64 -0.01 0.00", "C 3.89 -0.75 0.00", "C 1.31 2.29 0.00", "C 2.59 1.49 0.00", "C 0.00 4.46 0.00", "C 1.30 3.75 0.00", "C 3.86 -2.23 0.00", "C 3.84 2.22 0.00", "C -3.89 -0.75 0.00", "C -3.87 -2.23 0.00", "C -2.60 -3.00 0.00", "C -2.64 -0.01 0.00", "C -1.49 -0.86 0.00", "C -3.84 2.22 0.00", "C -2.58 1.49 0.00", "C 0.00 -4.43 0.00", "C -1.33 -2.28 0.00", "C 0.00 -2.99 0.00"]}, "run_times": ["relaxation with r²SCAN+rVV10 in our DFT code (2 atoms): 4 s on 8 vCPUs (AMD EPYC).", "starting structures, relaxed by the learned potential PET-MAD-S 1.6 (71 atoms): 55 s on 4 vCPUs (AMD EPYC).", "r²SCAN+rVV10 relaxations in our DFT code, with searches for lower electronic states, 17 runs (71 to 72 atoms): 135 to 351 s each on 16 vCPUs (AMD EPYC, Intel Xeon).", "a search for resting places and paths, by the learned potential PET-MAD-S 1.6 (72 atoms): 96 s on 8 vCPUs (Intel Xeon).", "r²SCAN+rVV10 climbing elastic band in our DFT code, with a search for lower electronic states at its top (72 atoms): 1,232 s on 16 vCPUs (AMD EPYC).", "single points in our DFT code, with searches for lower electronic states, by r²SCAN+rVV10, rev-vdW-DF2, RPBE, 4 runs (1 to 72 atoms): 174 to 1,209 s each on 16 vCPUs (AMD EPYC).", "HSE06+rVV10 single point in our DFT code, started from r²SCAN+rVV10's, with searches for lower electronic states, 4 runs (1 to 72 atoms): 31 to 346 s each on one H200.", "single points in our DFT code, with searches for lower electronic states, by r²SCAN+rVV10 (71 atoms): 194 s on 16 vCPUs (AMD EPYC).", "r²SCAN+rVV10 relaxation of the solid metal in our DFT code (2 atoms): 12 s on 8 vCPUs (AMD EPYC)."]}